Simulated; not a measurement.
{"formula": "MgNbPt6", "space_group": "P4/mmm", "property": "plasma frequency and Fermi velocity", "method": {"name": "r²SCAN", "program": "The DFT code and BoltzTraP2 26.3.1", "known_error": "In our tests on 28 metals, its plasma frequencies missed the measured ones by 13% in the median and were mostly too high, most of all in the magnets Fe and FeSn, at 1.7 and 2.6 times the measured."}, "notes": ["BoltzTraP2 interpolated the bands from 1014 irreducible k-points. The sums over the Fermi surface are at 300 K, without spin–orbit coupling. The plasma frequency is Drude's, unscreened. All electrons are taken to have one mean free path λ, which isn't calculated. Correlations that make electrons heavier are left out."], "structure": {"cell": {"a": 3.961, "c": 7.853}, "sites": [["Mg", "1a", 0, 0, 0], ["Nb", "1b", 0, 0, 0.5], ["Pt", "1c", 0.5, 0.5, 0], ["Pt", "1d", 0.5, 0.5, 0.5], ["Pt", "4i", 0, 0.5, 0.2543]], "relaxed_in": "r²SCAN", "starting_structure": "a calculated one from the Alexandria database"}, "values": {"plasma_frequency_eV": 3.36, "rms_fermi_velocity_1e5_m_per_s": 3.73, "resistivity_times_mean_free_path_1e-16_ohm_m2": 18.6, "lowest_plasma_frequency_eV": 3.1, "highest_plasma_frequency_eV": 3.48, "resistivity_times_mean_free_path_along_best_axis_1e-16_ohm_m2": 17.7, "resistivity_times_mean_free_path_along_worst_axis_1e-16_ohm_m2": 20.5}, "ground_state": {"method": "r²SCAN", "program": "dft", "energy_above_hull_meV_per_atom": 0, "magnetic_order": "none"}, "notes_on_the_results": {"notes": ["The plasma frequency is 3.48 eV in the ab plane and 3.10 along c, with a root mean square of 3.36. On their own k-mesh, these sums have 0.48 states per eV and atom at the Fermi level.", "The resistivity times λ is 17.7 × 10⁻¹⁶ Ω m² in the ab plane and 20.5 along c, with a harmonic mean of 18.6."]}, "run_times": {"this_property": ["r²SCAN single point with band energies, 2 runs (8 atoms, 384 k-points): 18 s (bands at 72 k-points) and 23 s (bands at 168 k-points) on 4 vCPUs (AMD EPYC).", "r²SCAN single point with band energies, 5 runs (8 atoms, 384 k-points): from 12 s to 18 s (both of those: bands at 320 k-points) on 16 vCPUs (AMD EPYC), summing to 74 s.", "BoltzTraP2, band interpolation and Boltzmann transport, 4 runs (8 atoms, 8 bands): from 6 s (400 irreducible k-points) to 11 s (1,014 irreducible k-points) on 4 vCPUs (AMD EPYC), summing to 31 s.", "Together these used 25 vCPU-minutes."]}}